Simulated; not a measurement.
{"formula": "Ti3CAsN", "space_group": "P-3m1", "property": "plasma frequency and Fermi velocity", "method": {"name": "r²SCAN", "program": "The DFT code and BoltzTraP2 26.3.1", "known_error": "In our tests on 28 metals, its plasma frequencies missed the measured ones by 13% in the median and were mostly too high, most of all in the magnets Fe and FeSn, at 1.7 and 2.6 times the measured."}, "notes": ["BoltzTraP2 interpolated the bands from 423 irreducible k-points. The sums over the Fermi surface are at 300 K, without spin–orbit coupling. The plasma frequency is Drude's, unscreened. All electrons are taken to have one mean free path λ, which isn't calculated. Correlations that make electrons heavier are left out."], "structure": {"cell": {"a": 3.151, "c": 16.637}, "sites": [["Ti", "1a", 0, 0, 0], ["Ti", "1b", 0, 0, 0.5], ["Ti", "2d", "1/3", "2/3", 0.1351], ["Ti", "2d", "1/3", "2/3", 0.359], ["C", "2d", "1/3", "2/3", 0.5762], ["As", "2c", 0, 0, 0.2456], ["N", "2d", "1/3", "2/3", 0.9271]], "relaxed_in": "r²SCAN", "starting_structure": "a calculated one from the Open Quantum Materials Database"}, "values": {"plasma_frequency_eV": 2.94, "rms_fermi_velocity_1e5_m_per_s": 4.14, "resistivity_times_mean_free_path_1e-16_ohm_m2": 24.8, "lowest_plasma_frequency_eV": 2.54, "highest_plasma_frequency_eV": 3.13, "resistivity_times_mean_free_path_along_best_axis_1e-16_ohm_m2": 22.0, "resistivity_times_mean_free_path_along_worst_axis_1e-16_ohm_m2": 33.2}, "ground_state": {"method": "r²SCAN", "program": "dft", "energy_above_hull_meV_per_atom": 67, "magnetic_order": "none"}, "notes_on_the_results": {"notes": ["The plasma frequency is 3.13 eV in the ab plane and 2.54 along c, with a root mean square of 2.94. On their own k-mesh, these sums have 0.23 states per eV and atom at the Fermi level.", "The resistivity times λ is 22.0 × 10⁻¹⁶ Ω m² in the ab plane and 33.2 along c, with a harmonic mean of 24.8."]}, "run_times": {"this_property": ["r²SCAN single point with band energies (12 atoms, 441 k-points, bands at 61 k-points): 19 s on 4 vCPUs (AMD EPYC).", "r²SCAN single point with band energies, 4 runs (12 atoms, 441 k-points): from 8 s (bands at 181 k-points) to 16 s (bands at 320 k-points) on 16 vCPUs (AMD EPYC), summing to 51 s.", "BoltzTraP2, band interpolation and Boltzmann transport, 3 runs (12 atoms, 6 bands): from 3 s (61 irreducible k-points) to 4 s (423 irreducible k-points) on 4 vCPUs (AMD EPYC), summing to 10 s.", "Together these used 16 vCPU-minutes."]}}